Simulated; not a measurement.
{"material": "amorphous SiO₂/largely crystalline HfO₂ with an oxide layer of 50% Mg and 50% Sr, at 10.9×10¹⁴ cations/cm²", "family": "thinner and thicker dipole layers between amorphous silica and largely crystalline hafnia", "design": {"dopant": "Mg", "codopant": "Sr", "share": 50, "cations": 12}, "added_cations_1e14_per_cm2": {"Mg": 5.44, "Sr": 5.44}, "method": "Learned potentials made this structure. NEP89 quenched the two films, and PET-MAD relaxed them, and then, with every mass set to 25 u, melted the middle of the stack at 5000 K, held it at 3200 K for 4.5 ps, cooled it to 1400 K in 9 ps and then to 100 K, and relaxed it. r²SCAN at 500 eV (PAW, Γ point, dipole correction) then relaxed it for up to 12 steps, towards 0.12 eV/Å. Atoms tagged 0 stayed where the potentials put them, and those tagged 2 moved as one body. The undoped stacks' and crystalline oxides' values were calculated beforehand in the DFT code, with the same PAW files. A threshold shift is the vacuum step of a blank, which is the same stack with a layer of HfO₂, less this stack's. The blank's layer has as many cations as this one. What HSE06 adds to the blank is taken from a blank with eight. No cell was tested for whether bonds still join the silica to the hafnia.", "check_against_measurements": "At this dose the method failed its check. With La, Al and Y, mean shifts from the blank were 0.37 V off, where predicting no shift gives 0.29, though the three came out in the measured order. From the stack with no layer, which wasn't the check's zero, they were 0.20 V off. The measured values were interpolated or scaled from other doses, and the other elements and quantities are unchecked at this one. Measured with Mg alone, in other stacks: −0.2 V (Ritzenthaler et al., ICICDT 2015) and −0.5 V (Sato et al., VLSI Symposium 2008), both at unknown doses. Measured with Sr alone, in other stacks: the most negative of five caps of unknown dose (Kirsch et al., Applied Physics Letters, 2008), whose shifts were 0.25 to 0.6 V in size (Sivasubramani et al., VLSI Symposium 2007).", "limits": "There is no silicon channel, gate metal or fixed charge, and the layer was put at the interface by hand. The potentials have no explicit long-range electrostatics. PET-MAD's energies favour large dipoles more than r²SCAN's do, so it probably exaggerates differences between layers. The slab's free faces can set its gap. The melt's height is fixed by an assumed volume for each oxide, which the added thickness mostly repeats.", "note": "This is one small glass. Its step scatters from glass to glass by 0.6 to 1.2 V, depending on the layer, so only the mean of many is a prediction. A state's shares are as the DFT code divides it among the atoms, and another division would give other shares.", "zero_of_the_shifts": "The blank only adds HfO₂ to HfO₂, which should shift nothing, yet its vacuum step lies 0.41 ± 0.05 V from that of the stack with no layer, for an unknown cause. So the zero of these shifts is unsure by about that much, and those from the blank were mostly more negative than the measured ones.", "threshold_shift_of_all_cells_V": {"mean": -1.234, "standard_error": 0.091, "cells": 128, "mean_from_the_stack_with_no_layer": -0.824}, "r2SCAN": {"vacuum_step_hafnia_less_silica_eV": 0.276, "slab_gap_eV": 3.639, "highest_filled_state_shares": {"Si": 0.0, "O": 0.94, "Hf": 0.03, "Mg": 0.02, "Sr": 0.01}, "lowest_empty_state_shares": {"Si": 0.18, "O": 0.71, "Hf": 0.01, "Mg": 0.02, "Sr": 0.08}, "threshold_shift_V": -2.098, "largest_force_left_eV_per_angstrom": 0.354, "dopants": {"Mg": {"effective_coordination_number": 4.4, "oxygen_bond_angstrom": 2.0, "share_of_its_oxygens_on_Si": 0.45, "share_of_its_oxygens_on_Hf": 0.59}, "Sr": {"effective_coordination_number": 5.04, "oxygen_bond_angstrom": 2.517, "share_of_its_oxygens_on_Si": 0.56, "share_of_its_oxygens_on_Hf": 0.52}}, "Si_O_Si_bridges": 41, "oxygens_on_one_Si": 14, "O_O_bonds": 0}, "structure_from_the_learned_potentials": {"cell_angstrom": [10.5, 10.5, 29.0], "elements": "Si Si Si O O O O O Si O O O O O O O O O Si O Si O O O Si O O O O O Si O Si O O Si Si O Si Si Si O O O Si O O O Si O O Si O Si Si O O O O O O O O Si O O O Si Si O Si Si Hf O O Hf Hf O Hf O O O O O O Hf O Hf O Hf Hf O O Hf Hf O O O O Hf O O Hf O O O O Hf Hf Hf O Hf O O O O O Hf O O O O O Hf O Hf Hf O Hf O O O Hf O Hf O O O O O Hf O O O Mg O Mg Sr O O Sr Sr O Mg O Sr O O O Mg Sr Sr O O O Mg O Mg", "tags": "101000110010010110110100101010110101100011110110011011010001100101011000122122212221121222221212122211121121112211112121112121221111222221211121111111111111111111111111", "positions_angstrom": [[3.342, 9.409, 12.801], [5.356, 6.507, 5.686], [5.454, 1.714, 9.051], [4.18, 5.397, 5.525], [1.628, 4.806, 5.454], [1.114, 8.47, 7.62], [4.717, 2.764, 10.061], [6.059, 6.516, 11.988], [8.049, 5.33, 5.898], [6.78, 2.412, 8.351], [10.417, 4.425, 11.685], [6.089, 2.103, 5.834], [2.906, 4.525, 7.75], [4.032, 0.123, 11.943], [0.042, 10.028, 5.822], [7.932, 3.532, 11.276], [3.844, 8.025, 11.991], [6.75, 5.894, 5.093], [2.663, 5.655, 8.939], [6.199, 9.15, 11.793], [1.043, 8.726, 6.028], [5.412, 7.744, 9.706], [2.514, 9.02, 5.469], [9.442, 9.755, 8.154], [0.748, 1.963, 9.248], [4.476, 9.098, 7.372], [1.749, 9.493, 12.408], [7.927, 3.803, 6.406], [9.857, 10.368, 12.258], [8.487, 1.21, 6.603], [9.335, 3.936, 10.603], [9.93, 2.773, 9.647], [0.017, 8.71, 8.778], [2.116, 2.813, 9.444], [3.513, 2.834, 5.812], [9.716, 0.655, 13.721], [9.302, 6.073, 14.714], [0.571, 7.324, 5.368], [4.574, 1.642, 6.186], [4.758, 7.742, 8.206], [6.808, 1.253, 14.288], [1.012, 0.844, 10.41], [5.893, 0.531, 10.053], [6.241, 1.137, 12.734], [0.358, 5.767, 5.807], [9.904, 2.257, 13.445], [0.562, 8.899, 10.292], [5.62, 6.753, 7.269], [9.351, 6.058, 8.332], [1.31, 5.933, 9.672], [8.809, 5.061, 9.481], [4.083, 9.208, 5.792], [3.644, 4.965, 10.125], [3.227, 3.391, 10.5], [9.804, 0.37, 7.026], [9.552, 7.449, 9.081], [4.896, 7.964, 5.067], [0.142, 5.61, 7.428], [4.504, 1.344, 7.79], [8.411, 5.347, 13.561], [2.816, 3.241, 12.035], [0.369, 1.413, 7.73], [4.37, 0.25, 5.368], [5.365, 7.813, 11.377], [9.456, 5.36, 5.071], [6.06, 8.221, 16.196], [3.315, 7.041, 8.373], [0.668, 10.114, 11.369], [5.63, 0.162, 11.626], [8.207, 6.273, 7.218], [3.06, 4.377, 6.126], [7.349, 2.369, 6.815], [7.642, 9.483, 19.908], [9.914, 5.169, 23.877], [6.417, 7.976, 23.932], [8.232, 2.472, 19.583], [1.167, 9.127, 23.501], [9.916, 10.419, 23.878], [8.164, 3.876, 23.506], [4.678, 0.869, 18.038], [1.166, 7.657, 22.111], [1.164, 5.132, 21.919], [2.914, 5.169, 23.872], [10.055, 6.338, 20.286], [7.618, 9.798, 17.975], [2.916, 1.293, 22.402], [8.254, 7.694, 19.214], [8.167, 9.126, 23.505], [6.412, 2.726, 23.933], [6.414, 1.29, 22.408], [1.165, 3.877, 23.5], [8.163, 2.405, 22.119], [9.564, 4.047, 19.385], [2.916, 6.543, 22.402], [8.033, 5.638, 19.649], [4.674, 10.382, 21.92], [8.032, 2.093, 17.672], [2.916, 7.979, 23.928], [4.671, 5.133, 21.921], [4.666, 3.876, 23.503], [3.143, 6.482, 20.24], [1.105, 6.234, 18.161], [1.044, 0.263, 19.784], [8.166, 7.656, 22.116], [3.528, 9.403, 14.372], [5.46, 9.035, 19.666], [8.164, 5.13, 21.922], [7.835, 7.876, 17.067], [4.493, 7.015, 16.23], [1.05, 4.774, 19.527], [4.668, 7.657, 22.114], [9.913, 1.29, 22.405], [2.633, 6.495, 15.647], [6.746, 1.017, 20.191], [9.906, 8.158, 17.122], [6.25, 6.295, 20.348], [8.165, 10.38, 21.923], [1.204, 5.215, 16.148], [6.415, 5.167, 23.88], [2.92, 1.067, 20.227], [0.244, 6.688, 14.291], [3.515, 8.711, 17.154], [1.164, 10.382, 21.918], [3.16, 2.301, 18.033], [9.918, 7.978, 23.928], [3.777, 8.1, 19.088], [4.669, 9.127, 23.503], [1.163, 2.406, 22.111], [0.002, 7.859, 18.977], [5.872, 0.741, 15.479], [7.628, 5.945, 17.683], [9.798, 9.54, 19.842], [6.417, 6.54, 22.406], [4.666, 2.407, 22.113], [9.915, 6.542, 22.404], [6.416, 10.417, 23.881], [2.917, 10.419, 23.871], [1.603, 3.915, 14.699], [2.913, 2.729, 23.926], [2.844, 3.87, 19.806], [4.634, 4.956, 19.649], [6.812, 3.933, 19.583], [9.916, 2.728, 23.93], [9.918, 1.498, 20.309], [8.354, 3.483, 13.179], [8.202, 7.206, 15.128], [4.117, 10.5, 16.154], [6.752, 4.033, 16.698], [1.81, 8.865, 19.335], [5.377, 5.569, 15.085], [1.31, 8.698, 15.628], [3.958, 3.392, 14.487], [7.015, 2.846, 14.454], [6.552, 0.769, 17.376], [8.202, 0.418, 14.272], [0.019, 2.111, 16.393], [3.18, 1.838, 16.103], [1.356, 1.061, 18.043], [4.618, 3.757, 17.956], [6.739, 6.366, 13.906], [0.888, 6.696, 11.828], [6.309, 4.903, 10.133], [9.676, 4.976, 15.885], [0.252, 0.188, 14.822], [1.445, 3.783, 17.596], [0.994, 3.348, 12.948], [4.573, 6.437, 18.135], [4.804, 0.413, 19.936]]}, "structure_after_r2SCAN": {"cell_angstrom": [10.5, 10.5, 29.0], "elements": "Si Si Si O O O O O Si O O O O O O O O O Si O Si O O O Si O O O O O Si O Si O O Si Si O Si Si Si O O O Si O O O Si O O Si O Si Si O O O O O O O O Si O O O Si Si O Si Si Hf O O Hf Hf O Hf O O O O O O Hf O Hf O Hf Hf O O Hf Hf O O O O Hf O O Hf O O O O Hf Hf Hf O Hf O O O O O Hf O O O O O Hf O Hf Hf O Hf O O O Hf O Hf O O O O O Hf O O O Mg O Mg Sr O O Sr Sr O Mg O Sr O O O Mg Sr Sr O O O Mg O Mg", "tags": "101000110010010110110100101010110101100011110110011011010001100101011000122122212221121222221212122211121121112211112121112121221111222221211121111111111111111111111111", "positions_angstrom": [[3.237, 9.53, 12.593], [5.356, 6.507, 5.686], [5.482, 1.693, 9.022], [4.18, 5.397, 5.525], [1.628, 4.806, 5.454], [1.114, 8.47, 7.62], [4.786, 2.744, 10.046], [5.828, 6.565, 11.962], [8.049, 5.33, 5.898], [6.78, 2.412, 8.351], [10.431, 4.295, 11.679], [6.089, 2.103, 5.834], [2.906, 4.525, 7.75], [3.921, 0.182, 11.657], [0.042, 10.028, 5.822], [8.014, 3.387, 11.152], [3.664, 8.103, 11.808], [6.75, 5.894, 5.093], [2.658, 5.656, 8.939], [6.053, 9.194, 11.829], [1.043, 8.726, 6.028], [5.412, 7.824, 9.68], [2.514, 9.02, 5.469], [9.442, 9.755, 8.154], [0.753, 2.004, 9.208], [4.476, 9.098, 7.372], [1.643, 9.713, 12.403], [7.927, 3.803, 6.406], [9.672, 10.241, 12.163], [8.487, 1.21, 6.603], [9.376, 3.951, 10.519], [10.036, 3.007, 9.394], [0.017, 8.71, 8.778], [2.224, 2.672, 9.339], [3.513, 2.834, 5.812], [9.536, 0.568, 13.593], [9.215, 6.136, 14.261], [0.571, 7.324, 5.368], [4.574, 1.642, 6.186], [4.758, 7.742, 8.206], [6.714, 1.389, 14.048], [0.765, 1.024, 10.514], [5.923, 0.46, 9.941], [6.067, 1.291, 12.531], [0.358, 5.767, 5.807], [9.853, 2.152, 13.324], [0.665, 9.011, 10.197], [5.62, 6.753, 7.269], [9.351, 6.058, 8.332], [1.334, 5.903, 9.73], [8.77, 5.13, 9.511], [4.083, 9.208, 5.792], [3.659, 4.928, 10.094], [3.276, 3.327, 10.395], [9.804, 0.37, 7.026], [9.565, 7.457, 9.053], [4.896, 7.964, 5.067], [0.142, 5.61, 7.428], [4.504, 1.344, 7.79], [8.249, 5.504, 13.127], [2.833, 3.186, 11.91], [0.369, 1.413, 7.73], [4.37, 0.25, 5.368], [5.235, 7.879, 11.324], [9.456, 5.36, 5.071], [6.001, 8.13, 15.478], [3.315, 7.041, 8.373], [0.529, 10.146, 11.321], [5.544, 0.198, 11.503], [8.207, 6.273, 7.218], [3.06, 4.377, 6.126], [7.349, 2.369, 6.815], [7.496, 9.557, 19.451], [9.754, 5.232, 23.402], [6.258, 8.039, 23.458], [8.102, 2.592, 19.201], [1.008, 9.19, 23.027], [9.756, 10.482, 23.404], [8.005, 3.939, 23.032], [4.483, 0.953, 17.65], [1.006, 7.72, 21.636], [1.004, 5.196, 21.444], [2.755, 5.232, 23.398], [9.918, 6.418, 19.81], [7.386, 9.849, 17.496], [2.756, 1.356, 21.928], [8.108, 7.785, 18.759], [8.008, 9.189, 23.031], [6.253, 2.789, 23.459], [6.255, 1.353, 21.933], [1.006, 3.94, 23.026], [8.004, 2.468, 21.645], [9.427, 4.146, 18.915], [2.757, 6.606, 21.928], [7.892, 5.744, 19.182], [4.514, 10.445, 21.446], [7.919, 2.16, 17.309], [2.757, 8.042, 23.454], [4.511, 5.196, 21.446], [4.506, 3.94, 23.029], [2.941, 6.516, 19.765], [0.988, 6.362, 17.653], [0.889, 0.328, 19.338], [8.007, 7.719, 21.642], [3.531, 9.514, 14.137], [5.318, 9.103, 19.236], [8.005, 5.193, 21.448], [7.732, 7.981, 16.603], [4.381, 7.062, 15.804], [0.938, 4.894, 19.05], [4.509, 7.72, 21.64], [9.754, 1.354, 21.931], [2.555, 6.609, 15.11], [6.589, 1.098, 19.699], [9.768, 8.293, 16.717], [6.1, 6.381, 19.871], [8.005, 10.444, 21.449], [1.094, 5.332, 15.675], [6.255, 5.23, 23.405], [2.757, 1.146, 19.768], [0.2, 6.724, 13.99], [3.479, 8.766, 16.769], [1.004, 10.445, 21.444], [2.956, 2.369, 17.638], [9.759, 8.041, 23.454], [3.653, 8.143, 18.68], [4.51, 9.19, 23.029], [1.004, 2.469, 21.637], [-0.133, 7.948, 18.542], [5.69, 1.004, 15.209], [7.556, 6.044, 17.198], [9.64, 9.637, 19.366], [6.257, 6.604, 21.932], [4.507, 2.47, 21.639], [9.755, 6.605, 21.93], [6.256, 10.48, 23.407], [2.757, 10.482, 23.397], [1.65, 4.138, 14.206], [2.754, 2.792, 23.452], [2.69, 3.927, 19.337], [4.507, 4.993, 19.185], [6.647, 4.042, 19.09], [9.756, 2.792, 23.456], [9.765, 1.577, 19.849], [8.497, 3.592, 13.046], [8.255, 7.337, 14.741], [3.983, 10.614, 15.816], [6.641, 4.104, 16.352], [1.676, 8.95, 18.851], [5.255, 5.53, 14.801], [1.248, 8.792, 15.348], [3.98, 3.397, 14.267], [7.084, 2.943, 14.198], [6.376, 0.923, 17.096], [7.989, 0.398, 14.056], [-0.322, 2.234, 16.147], [2.953, 1.872, 15.708], [1.165, 1.181, 17.631], [4.446, 3.814, 17.484], [6.614, 6.612, 13.808], [1.663, 6.108, 12.142], [6.366, 4.889, 10.33], [9.574, 4.915, 15.33], [0.0, 0.152, 14.765], [1.297, 3.897, 17.134], [1.007, 3.05, 12.76], [4.462, 6.501, 17.713], [4.635, 0.467, 19.509]]}, "run_times": ["melt and quench of 2 cells with the learned potential PET-MAD, 64 runs (168 atoms): 3,238 to 5,884 s each on 4 vCPUs (AMD EPYC, Intel Xeon).", "r²SCAN relaxation, 128 runs (168 atoms): 125 to 979 s each on 16 vCPUs (AMD EPYC, Intel Xeon).", "HSE06 single point, 4 runs (168 atoms): 448 to 914 s each on 16 vCPUs (AMD EPYC, Intel Xeon)."]}